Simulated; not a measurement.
{"formula": "Ag", "space_group": "Fm-3m", "property": "the elastic constants, and the bulk, shear and Young's moduli, in a hybrid", "method": {"name": "small strains in a hybrid, starting from the crystal as relaxed in HSEsol", "program": "dft", "run_in": "HSEsol", "as_run": ["The DFT code strained the relaxed crystal in HSEsol. Its stresses are corrected for a coarse k-mesh by runs of r²SCAN. r²SCAN has next to no gap there, so that correction is rough."], "in_general": "The crystal is strained slightly along each independent direction, in the hybrid that relaxed it and its own magnetic order. Each cell's atoms are relaxed on a coarse k-mesh, and r²SCAN's change of stress on a fine one corrects for that, except in a magnetic or correlated insulator, or where a strain nearly closes r²SCAN's gap. The moduli are Hill's means at 0 K. The DFT code relaxes the crystal and each strained cell's atoms, and gives the stresses. Our own scripts combine them and fit the constants."}, "caution": "Some of these results are doubtful; see the notes after them.", "structure": {"cell": {"a": 4.07}, "sites": [["Ag", "4a", 0, 0, 0]], "relaxed_in": "HSEsol", "starting_structure": "a measured one from the Crystallography Open Database"}, "values": {"bulk_modulus_in_GPa": 109, "shear_modulus_in_GPa": 32, "Young's_modulus_in_GPa": 89}, "notes_on_the_results": {"notes": ["The DFT code strained the relaxed crystal in HSEsol. Its stresses are corrected for a coarse k-mesh by runs of r²SCAN. r²SCAN has next to no gap there, so that correction is rough.", "Elastic constants in GPa (atoms relaxed under strains of about 2%): C₁₁ = 130, C₁₂ = 97.8, C₄₄ = 51.8.", "A polycrystal, by Hill's mean: bulk modulus 109 GPa, shear modulus 32.5 GPa, Young's modulus 88.7 GPa, Poisson's ratio 0.36. The crystal is so anisotropic that the mean is only a rough guide, since Reuss's and Voigt's bounds put the shear modulus between 27.5 and 37.5 GPa.", "With 4,096 k-points on the coarse mesh in place of 2,744, the bulk and shear moduli are 109 and 34.0 GPa, and single strains' stiffnesses move by up to 11%.", "Held at the hybrid's lattice and not its own, and with its atoms relaxed, r²SCAN gives a bulk modulus of 119 GPa and a shear modulus of 33.1 GPa."], "on_the_method": {"caveats": ["With 4,096 k-points on the coarse mesh in place of 2,744, the bulk and shear moduli are 109 and 34.0 GPa, and single strains' stiffnesses move by up to 11%."]}}, "run_times": {"this_calculation": ["r²SCAN relaxation in a fixed cell for the elastic constants (1 atom, 28×28×28 k-mesh, 1 step): 7 s on 4 vCPUs (AMD EPYC).", "r²SCAN relaxation in a fixed cell for the elastic constants, 2 runs (1 atom, 28×28×28 k-mesh, 1 step): 5 s each on 16 vCPUs (AMD EPYC).", "HSEsol relaxation in a fixed cell for the elastic constants, 2 runs (1 atom, 14×14×14 k-mesh, 1 step): 32 to 36 s each on 16 vCPUs (AMD EPYC).", "r²SCAN single point for the elastic constants, 6 runs (1 atom): from 2 s (14×14×14 k-mesh) to 11 s (28×28×28 k-mesh) on 4 vCPUs (AMD EPYC), summing to 31 s.", "HSEsol single point for the elastic constants, 2 runs (1 atom, 16×16×16 k-mesh): 59 s to 2.2 min each on 16 vCPUs.", "Together these used 75 vCPU-minutes."]}}